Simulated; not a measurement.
{"formula": "CdAs2", "space_group": "I4_122", "property": "surface energy and band edges", "of": {"face": "(1 1 0)", "terminations": ["half a plane of Cd, with 2 As at 1.75 Å beneath it as cut", "half a plane of Cd, with 2 As at 1.75 Å beneath it as cut"]}, "method": {"name": "r²SCAN+rVV10 on a slab, with HSE06 for the band edges that are marked so", "program": "dft", "known_error": "In our tests on ten faces, ionisation energies were on average 0.4 eV off in HSE06 and 0.8 in r²SCAN, and up to 1.1 and 1.7 too low (MgO), and seven faces' affinities 0.3 and 0.4 eV off on average, and up to 0.9 and 1.2; the surface energy is untested."}, "notes": ["The cut leaves half of one plane on each side, and a face that ends in a whole plane can have very different values.", "The cut breaks 7.6 Cd–As (2.70 Å) bonds per nm², for the two new faces together.", "The slab's two sides end in the same planes, but their atoms may lie differently, so its energy and stress are their means, and any pair of numbers has one for each.", "The slab is bare and stoichiometric. A learned potential (PET-OMat) chose its cut and starting positions, from which r²SCAN+rVV10 relaxed it, with its middle held. A reconstruction may have been missed."], "caution": "The crystal's structure or ground state is in some doubt; see the notes after the results.", "values": {"mean_surface_energy_J_per_m2": 0.66, "ionisation_energy_eV": [4.42, 4.53], "electron_affinity_eV": [3.8, 3.92], "ionisation_energy_hse06_eV": [4.51, 4.62], "electron_affinity_hse06_eV": [3.58, 3.69], "mean_tensile_surface_stress_averaged_over_directions_N_per_m": -0.3, "outer_atoms_move_out_from_slab_middle_A": [{"Cd": -0.71}, {"Cd": -0.71}]}, "structure": {"cell": {"a": 7.98, "c": 4.693}, "sites": [["Cd", "4a", 0, 0, 0], ["As", "8f", 0.4397, 0.25, 0.125]], "relaxed_in": "r²SCAN+rVV10", "starting_structure": "a calculated one from the Materials Project", "slab": {"atoms": 48, "thickness_A": 22.6, "surface_cell": {"a": 6.11, "b": 9.02, "gamma": 73.9}}}, "ground_state": {"method": "r²SCAN+rVV10", "program": "dft", "energy_above_hull_meV_per_atom": 0, "magnetic_order": "none"}, "notes_on_the_results": {"notes": ["Another cut of this face gives 0.74 J/m².", "The remaining notes are on the crystal's structure and ground state.", "At its size, the gap in r²SCAN+rVV10 is typically 20 to 40% too narrow, by our tests, and can be under half the real one."]}, "run_times": {"this_property": ["The learned potential PET-OMat, first guess at the structure, which DFT may not use (6 atoms): 8 s on 4 vCPUs (Intel Xeon).", "The learned potential PET-OMat, screening and relaxations of candidate slabs, 3 runs (at most 128 atoms): from 26 s (1 face) to 3.8 min (13 faces) on 16 vCPUs, summing to 4.7 min.", "r²SCAN+rVV10 single point, 28 runs: from 25 s (12 atoms, 120 k-points) to 26 min (60 atoms, 30 k-points, cell with vacuum) on 16 vCPUs, summing to 2.0 h.", "r²SCAN+rVV10 single point, 4 runs: from 14 s (6 atoms, 240 k-points) to 2.7 min (6 atoms, 1,242 k-points) on 4 vCPUs, summing to 4.3 min.", "r²SCAN+rVV10 single point, 3 runs (cell with vacuum): from 7.2 min (72 atoms, 42 k-points) to 23 min (84 atoms, 30 k-points) on 32 vCPUs (AMD EPYC), summing to 39 min.", "r²SCAN+rVV10 relaxation in a fixed cell, 14 runs (cell with vacuum): from 3.6 min (48 atoms, 10 k-points, 3 steps) to 2.2 h (84 atoms, 12 k-points, 4 steps) on 16 vCPUs, summing to 4.7 h.", "r²SCAN+rVV10 single point with band energies, 5 runs (cell with vacuum): from 6.2 min (48 atoms, 18 k-points, bands at 18 k-points) to 44 min (72 atoms, 12 k-points, bands at 17 k-points) on 16 vCPUs, summing to 94 min.", "r²SCAN+rVV10 single point with band energies (6 atoms, 6×6×6 k-mesh, bands at 1 k-point): 7 s on 4 vCPUs (AMD EPYC).", "HSE06 single point with band energies (6 atoms, 6×6×6 k-mesh, bands at 3 k-points): 2.0 min on 16 vCPUs (AMD EPYC).", "HSE06 single point, 3 runs (cell with vacuum): from 23 min (30 atoms, 12 k-points) to 53 min (36 atoms, 8 k-points) on 16 vCPUs, summing to 1.7 h.", "HSE06 single point, 3 runs (6 k-points, cell with vacuum): from 19 min (48 atoms) to 45 min (60 atoms) on 32 vCPUs (AMD EPYC), summing to 99 min.", "Together these used 236 vCPU-hours.", "These runs were for 6 cuts of its faces together."]}}